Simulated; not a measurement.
{"formula": "SrRhGa2", "space_group": "Cmcm", "property": "electric field gradients and quadrupole couplings", "method": {"name": "r²SCAN", "program": "dft", "known_error": "In our tests on 74 crystals, 83 quadrupole couplings of various elements lay typically 10% from the measured ones, and within 25% four times in five, though small ones can be far off."}, "notes": ["The gradients are for atoms at rest. Vzz is the tensor's principal value of largest size. A coupling is the size of eQVzz/h, for the isotope's tabulated quadrupole moment Q (Stone, IAEA, INDC(NDS)-0833, 2021)."], "caution": "Some of these results are doubtful; see the notes after them.", "values": {"sites": {"Sr": {"Vzz_1e21_V_per_m2": -6.69, "asymmetry": 0.77, "isotope": "87Sr", "quadrupole_coupling_size_MHz": 49.4, "highest_NQR_line_MHz": 7.81}, "Rh": {"Vzz_1e21_V_per_m2": 6.52, "asymmetry": 0.03}, "Ga": {"Vzz_1e21_V_per_m2": 8.25, "asymmetry": 0.04, "Vzz_axis": "at 68° to its shortest bond (to Rh)", "isotope": "69Ga", "quadrupole_coupling_size_MHz": 34.1, "highest_NQR_line_MHz": 17.1}}}, "structure": {"cell": {"a": 4.167, "b": 11.215, "c": 7.275}, "sites": [["Sr", "4c", 0, 0.0529, 0.25], ["Rh", "4c", 0, 0.7832, 0.25], ["Ga", "8f", 0, 0.3255, 0.0581]], "relaxed_in": "r²SCAN", "starting_structure": "a calculated one from the Alexandria database"}, "ground_state": {"method": "r²SCAN", "program": "dft", "energy_above_hull_meV_per_atom": 56, "magnetic_order": "none"}, "notes_on_the_results": {"notes": ["Among the atoms of Ga, Vzz lies along 2 different directions.", "By Löwdin's projections, Ga's p orbital along the axis of Vzz holds 0.67 electrons, and the two across it 0.73 each on average. These counts move charge from anions to cations, so they compare only between sites with like neighbours, and to about 0.03 electron. In our tests an imbalance of under 0.2 electron followed the gradient poorly.", "At Sr and Rh, a coarser mesh of k-points may change the gradient by up to a quarter, or by 0.04 × 10²¹ V/m² where it is small."]}, "run_times": {"this_property": ["r²SCAN single point with electric field gradients, 2 runs (8 atoms): 10 s (1,080 k-points) and 19 s (2,400 k-points) on 16 vCPUs (AMD EPYC).", "r²SCAN single point (8 atoms, 540 k-points): 30 s on 4 vCPUs (AMD EPYC).", "Together these used 9.7 vCPU-minutes."]}}